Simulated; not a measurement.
{"formula": "Nb6FeRh", "space_group": "Pm-3", "property": "magnetic moments under pressure", "method": {"name": "r²SCAN, from cells of slightly less and more volume with the shape and atoms relaxed, at 0 K", "program": "dft", "known_error": "In our tests of r²SCAN on three strongly magnetic metals, the net moment's fall with pressure was within 12% of the measured one in two of them, but three times too small in YFe₂, and in 29 crystals whose d ln m/d ln V was 1 or more, another meta-GGA found no magnetic order in half, and typically differed by a factor of two in the rest."}, "notes": ["The remaining notes are on the crystal's structure and ground state.", "r²SCAN puts the magnetic metals Cr, Fe and Co too low in energy beside many of their compounds, so one that has been made can seem unstable, most of all where that element is among its competing phases.", "r²SCAN can give a metal moments that are too large, or that the real one lacks, and can choose the wrong order."], "values": {"log_moment_slope_with_log_volume": 1.4, "hydrostatic_bulk_modulus_GPa": 192}, "structure": {"cell": {"a": 5.129}, "sites": [["Nb", "6f", 0.2487, 0, 0.5], ["Fe", "1a", 0, 0, 0], ["Rh", "1b", 0.5, 0.5, 0.5]], "relaxed_in": "r²SCAN", "starting_structure": "a calculated one, made by putting other elements into a structure from the Materials Project or the Crystallography Open Database and relaxing it with the learned potential PET-OMat"}, "ground_state": {"method": "r²SCAN", "program": "dft", "energy_above_hull_meV_per_atom": 21, "magnetic_order": "antiferromagnetic"}, "notes_on_the_results": {"notes": ["With 2% less and more volume (steps of 0.02 in ln V), and the shape and atoms relaxed, in the same magnetic order, the pressure changes by +4.00 and −3.69 GPa, which is a bulk modulus of 192 GPa.", "The integral of the spin density's size, which is 0.43 μB per atom, changes by −2.87% when squeezed and by +2.74% when stretched, so d ln m/d ln V is 1.40."]}, "run_times": {"this_property": ["r²SCAN relaxation in a fixed cell, 3 runs (16 atoms, 7×7×7 k-mesh, spin-polarised, 3 steps): 24 to 25 s each on 16 vCPUs (AMD EPYC), summing to 73 s."]}}